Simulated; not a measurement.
{"material": "TiN(001) on MgTiO₃(10−14) (ilmenite structure)", "family": "metal films on oxides and halides", "design": {"metal": "TiN(001)", "substrate": "MgTiO3(10-14)"}, "interface": "TiN(001) on MgTiO₃(10−14) (ilmenite structure)", "metal_structure": "rock salt", "model": "A clean film on a clean face, at 0 K. It is strained to a common cell with at least six of its atoms to a layer, and never to a smaller one or a multiple of that, even where the two lattices match, so it usually meets the face at many different sites. The work of adhesion is the work to part them, or twice the metal's surface energy if that is less. The contact angle follows from it by the Young–Dupré equation.", "method": "r²SCAN+rVV10 with PAW at 450 eV, in the DFT code. The learned potential PET-MAD searched for the face's reconstruction and the film's placing, and DFT relaxed the lowest that it found, with the ceramic's lower half held and the film's outer layers rigid. There is no dipole correction. Each material's crystal and surface energy, and an insulator's band edges, were calculated once beforehand, and aren't among this design's timed runs.", "check_against_measurements": {"summary": "The work of adhesion was compared with published wetting, mostly read at second hand (Harding 1970, Ogino 1973, Li 1992, Gladkikh 2015, and others). Nearly all is of liquid drops, whose works were divided by 0.78, the median ratio of the liquids' measured tensions to the calculated surface energies. On 46 pairs, changes were 0.73 J/m² off, against 0.84 for predicting none, but changes of substrate alone were no better than predicting none, and Fe, Co and Ni on silica came out about 1 J/m² too low. So the least change is supported only for a change of metal. A single contact angle, fitted to all pairs, does better, at 0.60. Pairs that reacted in the laboratory were left out, though some are allowed here, such as Ti on MgO. The angle was not scored, and the height and the barrier are unchecked. Three pairs that were found later, on Y₂O₃ and BaTiO₃, were missed by 0.4 to 0.6 J/m², and leave those figures nearly as they are. Only 16 of the listed crystals were compared, so the rest are unchecked, as are films of Sb, Bi and compounds.", "properties": {"work of adhesion": {"bar": "missed, with an error in a change of 0.73 J/m² where at most 0.45 was allowed, and 73% of signs right where 80% were needed", "least_change_taken_as_resolved": "0.8 J/m²"}}, "failed": {"a work of adhesion's change between two substrates": "an error in a change of 0.68 J/m², against a bar of 0.45 and 0.60 for predicting no change"}}, "warnings": ["A barrier below about 1 eV may be no barrier at all, since r²SCAN's Fermi level stops near its own conduction edge, which lies up to 0.8 eV below HSE06's.", "There is no Hubbard U, and no spin unless the metal is a magnet, so electrons that pass to the oxide's cations are poorly described.", "The film is perfectly ordered, and none of its elements is let gather at a face. Its contact angle is only formal."], "work_of_adhesion_J_per_m2": 0.85, "work_to_part_J_per_m2": 0.85, "work_to_part_before_sides_relax_J_per_m2": 1.52, "work_to_part_by_PET_MAD_J_per_m2": 0.46, "given_back_as_sides_relax_J_per_m2": {"film": 0.27, "ceramic": 0.41}, "contact_angle_degrees": 122, "metal_surface_energy_J_per_m2": 1.78, "ceramic_surface_energy_mean_of_both_faces_J_per_m2": 1.35, "first_layer_above_highest_ceramic_atom_angstrom": 1.88, "first_layer_to_nearest_ceramic_atom": {"N–O": {"least_angstrom": 2.33, "mean_angstrom": 2.73, "film_atoms": 12, "film_atoms_near_the_least": 3, "near_means_within_angstrom": 0.35}, "N–Mg": {"least_angstrom": 2.44, "mean_angstrom": 3.51, "film_atoms": 12, "film_atoms_near_the_least": 2, "near_means_within_angstrom": 0.35}, "N–Ti": {"least_angstrom": 2.76, "mean_angstrom": 3.57, "film_atoms": 12, "film_atoms_near_the_least": 2, "near_means_within_angstrom": 0.35}, "Ti–O": {"least_angstrom": 2.0, "mean_angstrom": 2.64, "film_atoms": 12, "film_atoms_near_the_least": 7, "near_means_within_angstrom": 0.35}, "Ti–Mg": {"least_angstrom": 3.17, "mean_angstrom": 3.56, "film_atoms": 12, "film_atoms_near_the_least": 6, "near_means_within_angstrom": 0.35}, "Ti–Ti": {"least_angstrom": 3.06, "mean_angstrom": 3.6, "film_atoms": 12, "film_atoms_near_the_least": 5, "near_means_within_angstrom": 0.35}}, "in_the_top_angstrom_of_a_cell_of_the_bare_face": "3 O and 1 Ti", "area_angstrom2": 112.4, "film_principal_strains": [0.0552, -0.0056], "angle_as_laid_between_film_shortest_in_plane_bond_and_face_shortest_repeat_degrees": 8.4, "k_mesh": [3, 2, 1], "electron_barrier_with_HSE06_edges_eV": 0.76, "ceramic_HSE06_gap_on_its_mesh_eV": 5.34, "barrier_range_over_the_middle_atoms_eV": 0.41, "barrier_definition": "The bulk's HSE06 conduction edge, lined up on the electrostatic potential at the slab's middle atoms, less the slab's r²SCAN+rVV10 Fermi level. The range is the span of those atoms' line-ups. That span is between single sites of a thin, relaxed slab, and isn't the mean's error. In 173 test designs the innermost atoms alone moved the mean by at most about 0.25 eV.", "bulk_HSE06_and_r2SCAN_edges_seconds_on_16_CPUs": 20, "crystals": ["MgTiO₃ is indexed in R-3, with a = 5.043 Å, c = 13.833 Å, as DFT relaxed it. It started from the Crystallography Open Database's entry 9003758, which PET-MAD relaxed first."], "structure_relaxed_by_PET_MAD": {"cell_angstrom": [[-3.312, 8.345, 0.0], [-11.811, -4.172, 0.0], [0.0, 0.0, 29.759]], "elements": ["O", "O", "O", "O", "O", "O", "O", "O", "O", "Mg", "Mg", "Mg", "Ti", "Ti", "Ti", "Ti", "Ti", "Ti", "Mg", "Mg", "Mg", "O", "O", "O", "O", "O", "O", "O", "O", "O", "O", "O", "O", "O", "O", "O", "O", "O", "O", "Mg", "Mg", "Mg", "Ti", "Ti", "Ti", "Ti", "Ti", "Ti", "Mg", "Mg", "Mg", "O", "O", "O", "O", "O", "O", "O", "O", "O", "O", "O", "O", "O", "O", "O", "O", "O", "O", "Mg", "Mg", "Mg", "Ti", "Ti", "Ti", "Ti", "Ti", "Ti", "Mg", "Mg", "Mg", "O", "O", "O", "O", "O", "O", "O", "O", "O", "O", "O", "O", "O", "O", "O", "O", "O", "O", "Mg", "Mg", "Mg", "Ti", "Ti", "Ti", "Ti", "Ti", "Ti", "Mg", "Mg", "Mg", "O", "O", "O", "O", "O", "O", "O", "O", "O", "Ti", "Ti", "Ti", "Ti", "Ti", "Ti", "Ti", "Ti", "Ti", "Ti", "Ti", "Ti", "N", "N", "N", "N", "N", "N", "N", "N", "N", "N", "N", "N", "Ti", "Ti", "Ti", "Ti", "Ti", "Ti", "Ti", "Ti", "Ti", "Ti", "Ti", "Ti", "N", "N", "N", "N", "N", "N", "N", "N", "N", "N", "N", "N", "Ti", "Ti", "Ti", "Ti", "Ti", "Ti", "Ti", "Ti", "Ti", "Ti", "Ti", "Ti", "N", "N", "N", "N", "N", "N", "N", "N", "N", "N", "N", "N", "Ti", "Ti", "Ti", "Ti", "Ti", "Ti", "Ti", "Ti", "Ti", "Ti", "Ti", "Ti", "N", "N", "N", "N", "N", "N", "N", "N", "N", "N", "N", "N"], "positions_angstrom": [[-9.912, 2.451, 5.5], [-12.745, -1.721, 5.5], [-7.08, 6.624, 5.5], [-12.608, 3.218, 6.184], [-3.63, 3.218, 6.184], [-6.463, -0.955, 6.184], [-7.519, 4.124, 6.15], [-10.352, -0.049, 6.15], [-1.374, -0.049, 6.15], [-14.564, 3.898, 6.618], [-5.586, 3.898, 6.618], [-8.418, -0.275, 6.618], [-11.406, 1.843, 6.478], [-2.428, 1.843, 6.478], [-8.574, 6.015, 6.478], [-8.815, 3.041, 6.797], [-11.648, -1.131, 6.797], [-5.982, 7.214, 6.797], [-11.886, 4.89, 7.056], [-2.908, 4.89, 7.056], [-5.741, 0.718, 7.056], [-9.894, 4.713, 7.119], [-12.727, 0.54, 7.119], [-3.748, 0.54, 7.119], [-10.54, -2.712, 7.176], [-4.874, 5.633, 7.176], [-7.707, 1.461, 7.176], [-10.497, 2.239, 8.0], [-1.518, 2.239, 8.0], [-7.664, 6.412, 8.0], [-8.418, -1.578, 8.139], [-2.752, 6.767, 8.139], [-5.585, 2.595, 8.139], [-8.263, 3.43, 8.873], [-11.096, -0.743, 8.873], [-2.118, -0.743, 8.873], [-12.288, 4.28, 8.94], [-3.309, 4.28, 8.94], [-6.142, 0.107, 8.94], [-10.276, 3.95, 9.203], [-13.109, -0.222, 9.203], [-4.131, -0.222, 9.203], [-10.104, -2.263, 9.178], [-4.438, 6.082, 9.178], [-7.271, 1.909, 9.178], [-13.548, 3.1, 9.631], [-4.57, 3.1, 9.631], [-7.402, -1.072, 9.631], [-10.489, 1.04, 9.638], [-1.51, 1.04, 9.638], [-7.656, 5.212, 9.638], [-11.334, -3.472, 9.895], [-5.668, 4.873, 9.895], [-8.5, 0.7, 9.895], [-9.699, 5.748, 9.95], [-12.532, 1.576, 9.95], [-3.553, 1.576, 9.95], [-9.06, -1.806, 10.678], [-3.394, 6.539, 10.678], [-6.227, 2.367, 10.678], [-10.335, 2.782, 10.856], [-1.357, 2.782, 10.856], [-4.19, -1.39, 10.856], [-13.011, 3.558, 11.616], [-4.032, 3.556, 11.616], [-6.852, -0.599, 11.603], [-8.06, 4.479, 11.649], [-10.895, 0.261, 11.679], [-1.937, 0.274, 11.686], [-15.065, 4.103, 11.864], [-6.075, 4.128, 11.856], [-8.896, -0.064, 11.859], [-12.0, 2.042, 11.881], [-3.018, 2.037, 11.924], [-9.156, 6.234, 11.896], [-9.332, 3.291, 12.31], [-12.146, -0.938, 12.342], [-3.202, -0.922, 12.362], [-9.108, -2.976, 12.313], [-3.45, 5.362, 12.296], [-6.281, 1.207, 12.309], [-10.41, 5.057, 12.617], [-13.246, 0.825, 12.6], [-4.268, 0.862, 12.687], [-8.332, 1.752, 12.633], [-11.152, -2.489, 12.722], [-5.489, 5.916, 12.756], [-10.942, 2.587, 13.37], [-2.023, 2.496, 13.476], [-4.795, -1.621, 13.433], [-8.909, -1.266, 13.532], [-3.25, 7.099, 13.54], [-6.135, 2.968, 13.535], [-8.828, 3.765, 14.439], [-11.695, -0.547, 14.402], [-2.702, -0.501, 14.611], [-12.759, 4.59, 14.359], [-3.867, 4.547, 14.316], [-6.719, 0.421, 14.29], [-10.745, 4.504, 14.521], [-1.883, 4.344, 14.457], [-4.742, 0.252, 14.559], [-7.882, 2.09, 14.605], [-10.66, -2.13, 14.695], [-4.802, 6.331, 14.701], [-13.961, 3.278, 14.991], [-5.222, 3.387, 15.026], [-7.979, -0.822, 15.018], [-11.003, 1.238, 14.803], [-2.088, 1.314, 15.196], [-8.024, 5.508, 15.055], [-9.117, 0.918, 15.301], [-11.886, -3.212, 15.553], [-6.015, 5.143, 15.631], [-6.679, -2.092, 15.412], [-12.862, 1.874, 15.188], [-4.096, 2.001, 15.553], [-9.427, -1.745, 15.998], [-3.504, 6.587, 15.996], [-6.794, 2.414, 15.974], [-18.427, 3.876, 18.096], [-15.451, 4.988, 17.971], [-12.527, 6.012, 17.957], [-21.399, 2.831, 18.022], [-17.422, 1.108, 17.988], [-14.509, 2.162, 17.955], [-11.417, 3.195, 18.101], [-20.316, 0.068, 18.137], [-19.409, 6.63, 17.967], [-16.52, 7.754, 18.096], [-13.584, 8.791, 18.092], [-22.39, 5.722, 17.958], [-17.45, 5.803, 17.821], [-14.572, 6.897, 17.991], [-11.516, 7.954, 17.931], [-20.433, 4.761, 17.913], [-16.495, 3.059, 18.034], [-13.447, 4.06, 17.84], [-10.512, 5.092, 17.955], [-19.4, 1.982, 17.875], [-15.293, 0.229, 17.894], [-12.295, 1.278, 17.956], [-9.393, 2.367, 17.963], [-18.234, -0.724, 18.092], [-20.469, 4.786, 20.036], [-17.492, 5.818, 20.036], [-14.519, 6.841, 20.065], [-11.553, 7.913, 20.038], [-19.37, 2.006, 20.058], [-16.388, 3.041, 20.064], [-13.477, 4.082, 20.017], [-10.548, 5.154, 20.066], [-18.188, -0.798, 20.089], [-15.318, 0.26, 20.029], [-12.379, 1.319, 20.062], [-9.356, 2.322, 20.074], [-18.43, 3.909, 20.052], [-15.47, 4.956, 20.016], [-12.526, 6.002, 20.022], [-21.379, 2.865, 20.026], [-17.33, 1.135, 20.035], [-14.393, 2.17, 20.011], [-11.425, 3.215, 20.049], [-20.284, 0.086, 20.07], [-19.504, 6.679, 20.015], [-16.575, 7.734, 20.044], [-13.611, 8.776, 20.046], [-22.46, 5.658, 20.018], [-18.423, 3.912, 22.147], [-15.47, 4.955, 22.147], [-12.517, 5.998, 22.147], [-21.376, 2.868, 22.147], [-17.319, 1.13, 22.147], [-14.366, 2.173, 22.147], [-11.413, 3.216, 22.147], [-20.272, 0.087, 22.147], [-19.527, 6.693, 22.147], [-16.574, 7.736, 22.147], [-13.622, 8.779, 22.147], [-22.48, 5.65, 22.147], [-17.499, 5.824, 22.147], [-14.546, 6.867, 22.147], [-11.593, 7.91, 22.147], [-20.452, 4.781, 22.147], [-16.394, 3.042, 22.147], [-13.442, 4.085, 22.147], [-10.489, 5.128, 22.147], [-19.347, 1.999, 22.147], [-15.29, 0.261, 22.147], [-12.338, 1.304, 22.147], [-9.385, 2.347, 22.147], [-18.243, -0.782, 22.147], [-20.452, 4.781, 24.259], [-17.499, 5.824, 24.259], [-14.546, 6.867, 24.259], [-11.593, 7.91, 24.259], [-19.347, 1.999, 24.259], [-16.394, 3.042, 24.259], [-13.442, 4.085, 24.259], [-10.489, 5.128, 24.259], [-18.243, -0.782, 24.259], [-15.29, 0.261, 24.259], [-12.338, 1.304, 24.259], [-9.385, 2.347, 24.259], [-18.423, 3.912, 24.259], [-15.47, 4.955, 24.259], [-12.517, 5.998, 24.259], [-21.376, 2.868, 24.259], [-17.319, 1.13, 24.259], [-14.366, 2.173, 24.259], [-11.413, 3.216, 24.259], [-20.272, 0.087, 24.259], [-19.527, 6.693, 24.259], [-16.574, 7.736, 24.259], [-13.622, 8.779, 24.259], [-22.48, 5.65, 24.259]]}, "structure_relaxed_by_DFT": {"cell_angstrom": [[-3.312, 8.345, 0.0], [-11.811, -4.172, 0.0], [0.0, 0.0, 29.759]], "elements": ["O", "O", "O", "O", "O", "O", "O", "O", "O", "Mg", "Mg", "Mg", "Ti", "Ti", "Ti", "Ti", "Ti", "Ti", "Mg", "Mg", "Mg", "O", "O", "O", "O", "O", "O", "O", "O", "O", "O", "O", "O", "O", "O", "O", "O", "O", "O", "Mg", "Mg", "Mg", "Ti", "Ti", "Ti", "Ti", "Ti", "Ti", "Mg", "Mg", "Mg", "O", "O", "O", "O", "O", "O", "O", "O", "O", "O", "O", "O", "O", "O", "O", "O", "O", "O", "Mg", "Mg", "Mg", "Ti", "Ti", "Ti", "Ti", "Ti", "Ti", "Mg", "Mg", "Mg", "O", "O", "O", "O", "O", "O", "O", "O", "O", "O", "O", "O", "O", "O", "O", "O", "O", "O", "Mg", "Mg", "Mg", "Ti", "Ti", "Ti", "Ti", "Ti", "Ti", "Mg", "Mg", "Mg", "O", "O", "O", "O", "O", "O", "O", "O", "O", "Ti", "Ti", "Ti", "Ti", "Ti", "Ti", "Ti", "Ti", "Ti", "Ti", "Ti", "Ti", "N", "N", "N", "N", "N", "N", "N", "N", "N", "N", "N", "N", "Ti", "Ti", "Ti", "Ti", "Ti", "Ti", "Ti", "Ti", "Ti", "Ti", "Ti", "Ti", "N", "N", "N", "N", "N", "N", "N", "N", "N", "N", "N", "N", "Ti", "Ti", "Ti", "Ti", "Ti", "Ti", "Ti", "Ti", "Ti", "Ti", "Ti", "Ti", "N", "N", "N", "N", "N", "N", "N", "N", "N", "N", "N", "N", "Ti", "Ti", "Ti", "Ti", "Ti", "Ti", "Ti", "Ti", "Ti", "Ti", "Ti", "Ti", "N", "N", "N", "N", "N", "N", "N", "N", "N", "N", "N", "N"], "positions_angstrom": [[-9.912, 2.451, 5.5], [-12.745, -1.721, 5.5], [-7.08, 6.624, 5.5], [-12.608, 3.218, 6.184], [-3.63, 3.218, 6.184], [-6.463, -0.955, 6.184], [-7.519, 4.124, 6.15], [-10.352, -0.049, 6.15], [-1.374, -0.049, 6.15], [-14.564, 3.898, 6.618], [-5.586, 3.898, 6.618], [-8.418, -0.275, 6.618], [-11.406, 1.843, 6.478], [-2.428, 1.843, 6.478], [-8.574, 6.015, 6.478], [-8.815, 3.041, 6.797], [-11.648, -1.131, 6.797], [-5.982, 7.214, 6.797], [-11.886, 4.89, 7.056], [-2.908, 4.89, 7.056], [-5.741, 0.718, 7.056], [-9.894, 4.713, 7.119], [-12.727, 0.54, 7.119], [-3.748, 0.54, 7.119], [-10.54, -2.712, 7.176], [-4.874, 5.633, 7.176], [-7.707, 1.461, 7.176], [-10.497, 2.239, 8.0], [-1.518, 2.239, 8.0], [-7.664, 6.412, 8.0], [-8.418, -1.578, 8.139], [-2.752, 6.767, 8.139], [-5.585, 2.595, 8.139], [-8.263, 3.43, 8.873], [-11.096, -0.743, 8.873], [-2.118, -0.743, 8.873], [-12.288, 4.28, 8.94], [-3.309, 4.28, 8.94], [-6.142, 0.107, 8.94], [-10.276, 3.95, 9.203], [-13.109, -0.222, 9.203], [-4.131, -0.222, 9.203], [-10.104, -2.263, 9.178], [-4.438, 6.082, 9.178], [-7.271, 1.909, 9.178], [-13.548, 3.1, 9.631], [-4.57, 3.1, 9.631], [-7.402, -1.072, 9.631], [-10.489, 1.04, 9.638], [-1.51, 1.04, 9.638], [-7.656, 5.212, 9.638], [-11.334, -3.472, 9.895], [-5.668, 4.873, 9.895], [-8.5, 0.7, 9.895], [-9.699, 5.748, 9.95], [-12.532, 1.576, 9.95], [-3.553, 1.576, 9.95], [-9.06, -1.806, 10.678], [-3.394, 6.539, 10.678], [-6.227, 2.367, 10.678], [-10.335, 2.782, 10.856], [-1.357, 2.782, 10.856], [-4.19, -1.39, 10.856], [-13.006, 3.569, 11.578], [-4.036, 3.563, 11.582], [-6.851, -0.583, 11.571], [-8.071, 4.494, 11.634], [-10.892, 0.271, 11.646], [-1.934, 0.293, 11.668], [-15.062, 4.111, 11.888], [-6.086, 4.146, 11.877], [-8.896, -0.046, 11.892], [-11.993, 2.039, 11.902], [-2.992, 2.045, 11.944], [-9.124, 6.256, 11.925], [-9.374, 3.321, 12.318], [-12.144, -0.926, 12.355], [-3.217, -0.896, 12.38], [-9.077, -2.989, 12.337], [-3.436, 5.354, 12.299], [-6.273, 1.219, 12.326], [-10.388, 5.077, 12.677], [-13.244, 0.83, 12.596], [-4.261, 0.876, 12.704], [-8.351, 1.794, 12.626], [-11.134, -2.477, 12.689], [-5.496, 5.932, 12.719], [-10.929, 2.574, 13.354], [-1.996, 2.506, 13.476], [-4.798, -1.61, 13.456], [-8.886, -1.24, 13.531], [-3.24, 7.12, 13.529], [-6.171, 2.994, 13.518], [-8.816, 3.838, 14.557], [-11.664, -0.527, 14.395], [-2.714, -0.497, 14.657], [-12.73, 4.597, 14.308], [-3.837, 4.541, 14.235], [-6.723, 0.45, 14.218], [-10.701, 4.659, 14.646], [-1.865, 4.374, 14.479], [-4.766, 0.276, 14.606], [-7.856, 2.173, 14.576], [-10.638, -2.128, 14.64], [-4.761, 6.378, 14.621], [-13.924, 3.31, 15.04], [-5.17, 3.429, 14.992], [-7.988, -0.704, 15.032], [-10.989, 1.271, 14.826], [-2.081, 1.333, 15.207], [-7.948, 5.601, 15.141], [-9.097, 0.936, 15.295], [-11.862, -3.231, 15.519], [-5.966, 5.133, 15.589], [-6.578, -1.902, 15.552], [-12.837, 1.898, 15.17], [-4.061, 2.013, 15.525], [-9.379, -1.793, 15.93], [-3.499, 6.507, 15.934], [-6.728, 2.35, 15.925], [-18.373, 3.781, 17.902], [-15.444, 4.954, 17.788], [-12.517, 5.884, 17.804], [-21.406, 2.747, 17.75], [-17.425, 1.019, 17.806], [-14.528, 2.127, 17.791], [-11.377, 3.093, 17.924], [-20.309, 0.002, 17.969], [-19.323, 6.537, 17.734], [-16.447, 7.711, 17.918], [-13.499, 8.713, 17.92], [-22.4, 5.683, 17.801], [-17.404, 5.728, 17.63], [-14.533, 6.829, 17.871], [-11.482, 7.896, 17.79], [-20.404, 4.706, 17.766], [-16.469, 2.989, 17.924], [-13.426, 3.986, 17.668], [-10.512, 5.005, 17.799], [-19.392, 1.904, 17.674], [-15.261, 0.163, 17.759], [-12.238, 1.191, 17.811], [-9.35, 2.293, 17.818], [-18.271, -0.766, 17.987], [-20.448, 4.712, 19.858], [-17.492, 5.769, 19.839], [-14.462, 6.766, 19.921], [-11.485, 7.833, 19.882], [-19.377, 1.951, 19.88], [-16.345, 2.958, 19.92], [-13.455, 3.996, 19.854], [-10.54, 5.091, 19.902], [-18.117, -0.878, 19.931], [-15.286, 0.191, 19.854], [-12.375, 1.26, 19.907], [-9.327, 2.256, 19.918], [-18.405, 3.84, 19.865], [-15.452, 4.894, 19.848], [-12.502, 5.927, 19.86], [-21.35, 2.793, 19.84], [-17.312, 1.064, 19.867], [-14.37, 2.099, 19.864], [-11.394, 3.14, 19.872], [-20.277, 0.026, 19.9], [-19.481, 6.613, 19.842], [-16.54, 7.668, 19.866], [-13.573, 8.706, 19.876], [-22.438, 5.588, 19.856], [-18.402, 3.846, 21.978], [-15.449, 4.889, 21.978], [-12.496, 5.932, 21.978], [-21.355, 2.803, 21.978], [-17.298, 1.064, 21.978], [-14.345, 2.108, 21.978], [-11.392, 3.151, 21.978], [-20.251, 0.021, 21.978], [-19.506, 6.628, 21.978], [-16.553, 7.671, 21.978], [-13.601, 8.714, 21.978], [-22.459, 5.585, 21.978], [-17.478, 5.758, 21.978], [-14.525, 6.802, 21.978], [-11.572, 7.845, 21.978], [-20.431, 4.715, 21.978], [-16.374, 2.977, 21.978], [-13.421, 4.02, 21.978], [-10.468, 5.063, 21.978], [-19.326, 1.934, 21.978], [-15.27, 0.195, 21.978], [-12.317, 1.238, 21.978], [-9.364, 2.281, 21.978], [-18.222, -0.848, 21.978], [-20.431, 4.715, 24.091], [-17.478, 5.758, 24.091], [-14.525, 6.802, 24.091], [-11.572, 7.845, 24.091], [-19.326, 1.934, 24.091], [-16.374, 2.977, 24.091], [-13.421, 4.02, 24.091], [-10.468, 5.063, 24.091], [-18.222, -0.848, 24.091], [-15.27, 0.195, 24.091], [-12.317, 1.238, 24.091], [-9.364, 2.281, 24.091], [-18.402, 3.846, 24.091], [-15.449, 4.889, 24.091], [-12.496, 5.932, 24.091], [-21.355, 2.803, 24.091], [-17.298, 1.064, 24.091], [-14.345, 2.108, 24.091], [-11.392, 3.151, 24.091], [-20.251, 0.021, 24.091], [-19.506, 6.628, 24.091], [-16.553, 7.671, 24.091], [-13.601, 8.714, 24.091], [-22.459, 5.585, 24.091]]}, "run_times": ["search of a film's placings with PET-MAD (216 atoms): 275 s on 16 vCPUs (AMD EPYC).", "r²SCAN+rVV10 relaxation of a slab, 5 runs (96 to 216 atoms): 44 to 696 s each on 16 vCPUs (AMD EPYC, Intel Xeon).", "r²SCAN+rVV10 levels of a slab (216 atoms): 118 s on 16 vCPUs (AMD EPYC)."]}